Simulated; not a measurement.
{"formula": "Cu2FeCl6", "space_group": "Ima2", "property": "altermagnetism and spin splitting", "method": {"name": "r²SCAN+U+rVV10 (U = 3 eV on Cu and 2.5 eV on Fe)", "program": "dft", "known_error": "Its classing of a given order agreed with a second analysis for all 137 antiferromagnets in our tests, so it is as sure as the calculated order and structure."}, "notes": ["The remaining notes are on the crystal's structure and ground state.", "In our tests on five chlorides and bromides, the gap in r²SCAN with a U was up to 1.5 eV too narrow.", "r²SCAN+U+rVV10 can choose the wrong magnetic order, or give one to a crystal that really has none.", "Where Cu is beyond divalent, the gap and the moments can be false: r²SCAN with a U gave both to LaCuO₃, whose films are paramagnetic metals (Wang et al., arXiv:2504.07369, 2025)."], "structure": {"cell": {"a": 12.207, "b": 5.9, "c": 11.967}, "sites": [["Cu", "4b", 0.25, 0.0376, 0], ["Cu", "4b", 0.25, 0.6167, 0.1044], ["Fe", "4a", 0, 0, 0.7942], ["Cl", "4b", 0.25, 0.246, 0.1515], ["Cl", "4b", 0.25, 0.7045, 0.9236], ["Cl", "8c", 0.0864, 0.748, 0.1855], ["Cl", "8c", 0.0978, 0.217, 0.9086]], "relaxed_in": "r²SCAN+U+rVV10 (U = 3 eV on Cu and 2.5 eV on Fe)", "starting_structure": "a calculated one from the Alexandria database"}, "values": {"is_altermagnet": false, "largest_spin_moment_within_a_sphere_μB": 3.89, "best_other_order_less_best_altermagnet_meV_per_magnetic_atom": -3.4}, "ground_state": {"method": "r²SCAN+U+rVV10", "program": "dft", "energy_above_hull_meV_per_atom": 89, "magnetic_order": "antiferromagnetic"}, "notes_on_the_results": {"notes": ["In the calculated order, spins are opposed in all of the Cu1–Fe pairs at 3.93 Å and in none at 5.40 Å. An element's sites are numbered as they come in the structure. The real crystal's pattern can be another.", "It isn't an altermagnet, since a translation takes one spin's atoms to the other's, which makes the two spins' bands the same at every k-point. Of the orders that were searched, the best altermagnet lies 3.4 meV per magnetic atom higher. That compares the best order of each sort on the structure and k-points of the search's rougher runs, and so leaves out what each gains by relaxing.", "The remaining notes are on the crystal's structure and ground state.", "The crystal's relaxation began in space group C2/c with 18 atoms in the primitive cell, and didn't keep that symmetry."]}}